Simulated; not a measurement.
{"formula": "BaAg4In", "space_group": "F-43m", "property": "electric field gradients and quadrupole couplings", "method": {"name": "r²SCAN", "program": "dft", "known_error": "In our tests on 74 crystals, 83 quadrupole couplings of various elements lay typically 10% from the measured ones, and within 25% four times in five, though small ones can be far off."}, "notes": ["The gradients are for atoms at rest. Vzz is the tensor's principal value of largest size.", "Spin–orbit coupling is left out, which can move the gradients at and beside In. In our tests it moved some heavy elements' by next to nothing, and Bi's in Bi₂Se₃ by over half."], "structure": {"cell": {"a": 8.167}, "sites": [["Ba", "4a", 0, 0, 0], ["Ag", "16e", 0.6238, 0.6238, 0.6238], ["In", "4c", 0.25, 0.25, 0.25]], "relaxed_in": "r²SCAN", "starting_structure": "a calculated one from the Alexandria database"}, "values": {"sites": {"Ba": {"Vzz_1e21_V_per_m2": 0.0}, "Ag": {"Vzz_1e21_V_per_m2": -8.52, "asymmetry": 0.0, "Vzz_axis": "along ⟨111⟩"}, "In": {"Vzz_1e21_V_per_m2": 0.0}}}, "ground_state": {"method": "r²SCAN", "program": "dft", "energy_above_hull_meV_per_atom": 63, "magnetic_order": "none"}, "notes_on_the_results": {"notes": ["Among the atoms of Ag, Vzz lies along 4 different directions.", "By Löwdin's projections, Ag's d orbitals hold 9.84 electrons, and dxy + dx²−y² − (dxz + dyz)/2 − dz² is 0.00, with z along the axis of Vzz. These counts move charge from anions to cations, so they compare only between sites with like neighbours, and to about 0.03 electron. A positive imbalance makes Vzz more positive, but uneven p orbitals, which aren't counted, often outweigh it."]}, "run_times": {"this_property": ["r²SCAN single point with electric field gradients, 2 runs (6 atoms): 18 s (11×11×11 k-mesh) and 28 s (14×14×14 k-mesh) on 4 vCPUs (AMD EPYC).", "r²SCAN single point (6 atoms, 9×9×9 k-mesh): 14 s on 4 vCPUs (AMD EPYC).", "Together these used 4.0 vCPU-minutes."]}}